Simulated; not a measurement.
{"formula": "Ra4SrH10", "space_group": "R-3m", "property": "refractive index and optical absorption", "method": {"name": "r²SCAN by independent particles, moved to HSE06's gap, without excitons, local fields, phonons or spin–orbit coupling", "program": "dft", "known_error": "In our tests on 54 crystals with direct gaps over 1.2 eV, it missed the refractive index measured below the gap by 3% on average, while Abbe numbers were about a quarter too high, and absorption near the edge was often only half the measured."}, "notes": ["The onsets share the error of HSE06's gap. In our tests on 150 semiconductors to which it gave 1 to 4 eV, HSE06 missed the measured gap by 0.3 eV on average, and was up to about 1 eV too narrow in ionic ones.", "Coordinates of k are in the reciprocal axes of the conventional cell.", "The remaining notes are on the crystal's structure and ground state.", "Nearly all the compounds of Ra from which the hull is built are copies of like elements' compounds, so a missing competing phase is likelier than usual.", "The gap in r²SCAN is typically 20 to 30% too narrow, by our tests."], "caution": "Some of these results are doubtful; see the notes after them.", "structure": {"cell": {"a": 4.546, "c": 55.536}, "sites": [["Ra", "6c", 0, 0, 0.2011], ["Ra", "6c", 0, 0, 0.3964], ["Sr", "3a", 0, 0, 0], ["H", "6c", 0, 0, 0.0452], ["H", "6c", 0, 0, 0.15], ["H", "6c", 0, 0, 0.2525], ["H", "6c", 0, 0, 0.346], ["H", "6c", 0, 0, 0.4478]], "relaxed_in": "r²SCAN", "starting_structure": "a guess, made by putting other elements into another crystal's structure, with its cell estimated from like compounds, by learned potentials and a fit to DFT's volumes"}, "values": {"refractive_index_at_long_wavelengths": 1.82, "electronic_permittivity": 3.32, "refractive_index_at_589_nm": 1.9, "birefringence_at_long_wavelengths": 0.001, "birefringence_at_589_nm": 0.002, "abbe_number": null, "onset_of_direct_absorption_at_1_per_μm_eV": 2.89, "onset_above_band_gap_eV": 0.84, "onset_of_direct_absorption_at_10_per_μm_eV": 4.0, "direct_absorption_at_589_nm_per_μm": 0, "efficiency_of_an_ideal_solar_cell_0.5_μm_thick_by_direct_absorption_percent": 3.9}, "ground_state": {"method": "r²SCAN", "program": "dft", "energy_above_hull_meV_per_atom": 49, "magnetic_order": "none"}, "notes_on_the_results": {"notes": ["Every transition is moved up by 0.67 eV, which makes the least direct gap 2.87 eV, as in HSE06. The band gap in HSE06 is 2.05 eV, and without phonons nothing is absorbed between the two.", "The transition across r²SCAN's least direct gap, at the zone-boundary point k = (0, 0.5, 1), is allowed: its Kane energy 2|p|²/m is 1.35 eV, as a mean over polarisations (1.4 across c and 1.2 along c). That is summed over the 2 transitions within about 0.03 eV of the lowest.", "The polarisations' onsets lie close together: their spread, from where one reaches 1 per μm to where all do, is 0.01 eV.", "Up to 10 eV, the mean ε₂, smoothed by 0.1 eV, has peaks of 3.5 at 6.5 eV and 4.0 at 7.8 eV.", "The mean index rises by 0.0763 from 656 to 486 nm, for an Abbe number of 11.8, which doesn't count, since with phonons the crystal would absorb some of that light across its indirect gap.", "Sunlight (AM1.5G) offers 13.4 mA/cm² above the band gap of 2.05 eV, of which a film 500 nm thick on a mirror, with no reflection at its front, absorbs 2.5 by direct transitions. With only the radiative loss of a perfect absorber with that gap, a film's efficiency would be 3.9%. With so indirect a gap a real film also absorbs with a phonon's help, as silicon does, and could be far more efficient."]}, "run_times": {"this_property": ["HSE06 single point with band energies (15 atoms, 49 k-points, bands at 3 k-points): 34 s on 32 vCPUs (Intel Xeon).", "r²SCAN single point with independent-particle optics, 2 runs (15 atoms, 64 k-points): 32 s (1 k-point for the optics, 51 empty bands) and 7.3 min (88 empty bands, k·p interpolation between the k-points) on 4 vCPUs (Intel Xeon).", "Together these used 50 vCPU-minutes."]}}